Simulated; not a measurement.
{"material": "HfO2 with Al on 12.5% of the cation sites and compensating vacancies on 3.12% of the O sites, with the dopants clustered on neighbouring sites, stress-free", "series": ["HfO2 with 4 Al on cation sites and 2 anion vacancies, in a cell of 32 formula units, stress-free: the dopants' arrangement changes", "HfO2 with 4 X on cation sites and 2 anion vacancies, in a cell of 32 formula units, with the dopants clustered on neighbouring sites, stress-free: the element X changes"], "method": "Plane-wave PAW DFT in our DFT code, with static nuclei, in a neutral periodic cell of 32 formula units, Hf28Al4O62. Structures were searched with the learned potential PET-MAD, which also proposed the steps, and relaxed on r²SCAN+rVV10's forces at the k-point (¼, ¼, ¼). Values in r²SCAN, PBEsol and LDA are each relaxed again in that functional, on its own lattice, and HSE06's are single points on the r²SCAN+rVV10 structures. Energies, gaps and charges are taken on four k-points that include Γ, after a search for lower electronic states, which also tries spin in the main method, and in the others if the gap is narrow. A gap is between the last filled and the first empty level there, a defect's included. The smooth cutoff is centred at 570 eV, or 510 eV in HSE06. The cell's edges are free and its angles held. The polar phase's long axis is a, its polar and spacer layers alternate along b, and its polar axis is c. Space groups are those of the pure oxides. The starting state was tested for a plateau by relaxing its atoms further, towards 0.001 eV/Å, and then its cell if they moved, and any fall of over 0.5 meV per formula unit was kept. The reversed states and any minimum on a route weren't tested so. Coordinations are Hoppe's effective ones, with their weighted bond lengths. The dopants' and vacancies' sites aren't searched again in the reversed state, so it can differ in energy. Uniform reversal is a climbing elastic band on which the rows of anions along c are held in step, as is the ions' net shift along a and b. The atoms are otherwise free. A barrier is its top over the starting state. That top wasn't tested for a second unstable direction, so a lower way may lie beside it. The polarisation is half the charge that a reversal moves along c, by Berry phases. Those phases, and the images' and the reversed state's energies, are at (¼, ¼, ¼). The steepest slope is the field along c at which the band's own path would run downhill throughout. Nothing is relaxed in a field, so it only estimates the intrinsic coercive field. Real films switch by nuclei and moving walls, at lower fields. The free path holds no atoms, and its barrier depends on the cell's size. It was searched with PET-MAD, on which its way between the saddles rests. The other methods have only the saddle that is highest in the main one.", "known_errors": ["The checks against measurements give mean differences, for r²SCAN+rVV10 unless another method is named. Our marks were set beforehand. A value's is in brackets, and changes between compositions or stresses have to be within 50% of their size, with 80% going the right way.", "The polarisation by the tetragonal route, against spontaneous ones inferred from Y-doped HfO2 films: 12% off on 3 values (mark 20%). This met our marks.", "That polarisation, against √3 times the remanent one of (111) HfO2 films with Ce, Y or Zr: 2.1 times as large on 5 values (mark 20%); the changes are 46% off; 2 of 2 go the right way. This missed our marks. A remanent value counts only the part of a film that is polar and switches.", "The steepest slope of a uniform reversal's energy against its polarisation, on the route where it's least, against the coercive fields along c of (111) HfO2 films with Ce, Y or Zr: 7.7 times as large on 5 values (mark 50%). This missed our marks. Films switch by nuclei and moving walls.", "Barriers have no measured values. Other dopants weren't checked, nor the effects of vacancies or strain.", "VASP's r²SCAN+rVV10 differs by 4% on 22 barriers (of 74 meV per formula unit on average).", "In undoped crystals, on 24 barriers (of 106 meV per formula unit on average), the differences from the RPA are 5% for r²SCAN+rVV10, 7% for r²SCAN, 5% for PBEsol, 9% for LDA and 12% for HSE06.", "The free path is searched twice, the second time harder, and the lower sound one is kept. ", "Our DFT code warns that the Berry phases' mesh is coarse, but 2×2×4 k-points changed 15 polarisations by 0.3% at most.", "Another quasi-random arrangement of the dopants changed 48 uniform barriers by 11% on average, and 37 meV per formula unit at most."], "starting_state": {"r²SCAN+rVV10": {"a_b_c_A": [5.229, 4.973, 5.023], "volume_per_cation_site_A3": 32.65, "by_element": {"Al": {"coordination": 4.9, "bond_A": 1.876, "bader_charge_e": 2.58}, "Hf": {"coordination": 6.5, "bond_A": 2.119, "bader_charge_e": 2.73}, "O": {"coordination": 3.2, "bond_A": 2.082, "bader_charge_e": -1.4}}, "mean_anion_shifts_from_fluorite_A": {"tetragonal_along_a": 0.385, "polar_along_c": 0.234, "antipolar_along_c": 0.307}}, "gap_eV": {"r²SCAN+rVV10": 4.38, "HSE06": 5.55}}, "uniform_reversal": {"by the tetragonal structure": {"motion": "The threefold oxygens go back through their fluorite sites, and the same layers end polar.", "barrier_meV_per_formula_unit": {"r²SCAN+rVV10": 57.4, "r²SCAN": 51.9, "PBEsol": 55.0, "LDA": 60.9, "HSE06": 46.1}, "polarisation_uC_per_cm2": {"r²SCAN+rVV10": 40.4, "r²SCAN": 37.3, "PBEsol": 40.8, "LDA": 44.9}, "steepest_slope_as_a_field_there_and_back_MV_per_cm": {"r²SCAN+rVV10": [30.9, 23.6], "r²SCAN": [28.4, 23.8], "PBEsol": [33.6, 23.4]}, "reversed_state's_energy_meV_per_formula_unit": {"r²SCAN+rVV10": 44.9, "r²SCAN": 39.8, "PBEsol": 43.9, "LDA": 48.7}, "no_field": "In LDA the band takes another way, or is too irregular for one.", "r²SCAN+rVV10": {"tetragonal_minimum": "a distorted one, in which only 48% of the Hf and Zr that could have eight bonds keep them", "anions'_mean_travel_against_the_cations_A": 0.444, "effective_charge_of_an_anion_over_that_travel_e": -1.92, "images": {"charge_switched_uC_per_cm2": [0.0, 3.8, 7.6, 10.6, 13.4, 20.1, 28.1, 31.9, 34.5, 41.7, 50.8, 60.4, 69.5, 74.1, 80.8], "energy_meV_per_formula_unit": [0.0, 14.1, 38.4, 51.3, 56.9, 51.1, 32.0, 14.1, 5.3, 15.6, 33.7, 52.9, 57.3, 53.7, 44.9], "largest_force_left_eV_per_A": 0.06}}, "top": {"r²SCAN+rVV10": {"a_b_c_A": [5.255, 5.011, 5.036], "volume_per_cation_site_A3": 33.15, "by_element": {"Al": {"coordination": 4.2, "bond_A": 1.83, "bader_charge_e": 2.58}, "Hf": {"coordination": 6.2, "bond_A": 2.108, "bader_charge_e": 2.73}, "O": {"coordination": 3.0, "bond_A": 2.068, "bader_charge_e": -1.4}}, "mean_anion_shifts_from_fluorite_A": {"tetragonal_along_a": 0.379, "polar_along_c": -0.142, "antipolar_along_c": -0.189}}, "gap_eV": {"r²SCAN+rVV10": 4.55, "HSE06": 5.7}}}, "with the layers changing roles": {"motion": "The spacer layers turn polar as the polar ones turn into spacers. Halfway is the Pbcn structure, or the tetragonal one where the antipolar shift vanishes.", "barrier_meV_per_formula_unit": {"r²SCAN+rVV10": 68.3, "r²SCAN": 61.3, "PBEsol": 71.5, "LDA": 70.4, "HSE06": 59.7}, "polarisation_uC_per_cm2": {"r²SCAN+rVV10": 43.6, "r²SCAN": 41.4, "PBEsol": 45.4, "LDA": 47.9}, "steepest_slope_as_a_field_there_and_back_MV_per_cm": {"r²SCAN+rVV10": [13.5, 12.8], "r²SCAN": [12.2, 10.8], "PBEsol": [13.3, 13.7], "LDA": [13.9, 13.6]}, "reversed_state's_energy_meV_per_formula_unit": {"r²SCAN+rVV10": 36.9, "r²SCAN": 37.5, "PBEsol": 31.0, "LDA": 28.3}, "antipolar_shift_near_halfway_A": {"r²SCAN+rVV10": 0.08, "r²SCAN": 0.1, "PBEsol": 0.08, "LDA": 0.05}, "r²SCAN+rVV10": {"anions'_mean_travel_against_the_cations_A": 0.471, "effective_charge_of_an_anion_over_that_travel_e": -1.95, "images": {"charge_switched_uC_per_cm2": [0.0, 3.3, 8.4, 14.5, 20.5, 27.8, 36.6, 46.7, 48.1, 49.8, 56.1, 62.2, 66.6, 73.0, 77.7, 82.2, 87.2], "energy_meV_per_formula_unit": [0.0, 4.5, 17.4, 33.6, 46.1, 55.3, 57.0, 59.6, 59.5, 59.7, 63.1, 67.3, 68.1, 63.7, 54.1, 42.7, 36.9], "largest_force_left_eV_per_A": 0.06}}, "top": {"r²SCAN+rVV10": {"a_b_c_A": [5.228, 5.01, 5.04], "volume_per_cation_site_A3": 33.0, "by_element": {"Al": {"coordination": 4.7, "bond_A": 1.856, "bader_charge_e": 2.58}, "Hf": {"coordination": 6.1, "bond_A": 2.108, "bader_charge_e": 2.73}, "O": {"coordination": 3.0, "bond_A": 2.069, "bader_charge_e": -1.4}}, "mean_anion_shifts_from_fluorite_A": {"tetragonal_along_a": 0.353, "polar_along_c": -0.126, "antipolar_along_c": 0.159}}, "gap_eV": {"r²SCAN+rVV10": 4.24, "HSE06": 5.41}}}, "across the cation planes": {"motion": "The threefold oxygens go on through a plane of cations, by the Pbcm structure. That moves charge the opposite way to the other two routes.", "barrier_meV_per_formula_unit": {"r²SCAN+rVV10": 172.0, "r²SCAN": 187.4, "PBEsol": 168.1, "LDA": 146.8, "HSE06": 201.9}, "polarisation_uC_per_cm2": {"r²SCAN+rVV10": 82.8, "r²SCAN": 85.1, "PBEsol": 82.4, "LDA": 80.7}, "reversed_state's_energy_meV_per_formula_unit": {"r²SCAN+rVV10": 44.9, "r²SCAN": 39.8, "PBEsol": 43.9, "LDA": 48.8}, "no_field": "In r²SCAN+rVV10, r²SCAN, PBEsol and LDA the band takes another way, or is too irregular for one.", "r²SCAN+rVV10": {"anions'_mean_travel_against_the_cations_A": 0.852, "effective_charge_of_an_anion_over_that_travel_e": -2.04, "images": {"charge_switched_uC_per_cm2": [0.0, 2.2, 6.0, 13.7, 25.5, 40.5, 58.9, 80.6, 97.5, 113.8, 129.1, 143.2, 154.2, 155.4, 160.7, 164.1, 165.6], "energy_meV_per_formula_unit": [0.0, 12.9, 21.5, 31.6, 66.3, 111.9, 153.2, 171.8, 158.0, 122.8, 84.1, 51.8, 33.4, 50.5, 69.2, 56.1, 44.9], "largest_force_left_eV_per_A": 0.04}}, "top": {"r²SCAN+rVV10": {"a_b_c_A": [5.218, 4.927, 4.932], "volume_per_cation_site_A3": 31.7, "by_element": {"Al": {"coordination": 4.5, "bond_A": 1.873, "bader_charge_e": 2.58}, "Hf": {"coordination": 6.3, "bond_A": 2.116, "bader_charge_e": 2.71}, "O": {"coordination": 3.0, "bond_A": 2.067, "bader_charge_e": -1.39}}, "mean_anion_shifts_from_fluorite_A": {"tetragonal_along_a": 0.38, "polar_along_c": 0.636, "antipolar_along_c": 0.659}}, "gap_eV": {"r²SCAN+rVV10": 4.13, "HSE06": 5.27}}}}, "easiest_uniform_route": {"r²SCAN+rVV10": "by the tetragonal structure", "r²SCAN": "by the tetragonal structure", "PBEsol": "by the tetragonal structure", "LDA": "by the tetragonal structure", "HSE06": "by the tetragonal structure"}, "lowest_free_path_found": {"search": "PET-MAD relaxed 14 paths, towards 3 reversed states. The one that was kept, by its r²SCAN+rVV10 top, began as the route by the tetragonal structure, taken as a moving front. It has 3 high summits in PET-MAD, of which r²SCAN+rVV10 refined 1.", "barrier_meV_per_formula_unit": {"r²SCAN+rVV10": 47.2, "r²SCAN": 42.2, "PBEsol": 46.5, "LDA": 49.6, "HSE06": 39.6}, "r²SCAN+rVV10": {"barrier_eV_per_cell": 1.51, "barrier_over_the_lowest_uniform_one": 0.82, "rows_of_oxygen_at_the_top": {"under a fifth of the way": 0, "on their way": 0, "over four fifths of the way": 8}}, "top": {"r²SCAN+rVV10": {"a_b_c_A": [5.267, 4.982, 5.033], "volume_per_cation_site_A3": 33.02, "by_element": {"Al": {"coordination": 4.4, "bond_A": 1.845, "bader_charge_e": 2.58}, "Hf": {"coordination": 6.4, "bond_A": 2.114, "bader_charge_e": 2.73}, "O": {"coordination": 3.1, "bond_A": 2.073, "bader_charge_e": -1.4}}, "mean_anion_shifts_from_fluorite_A": {"tetragonal_along_a": 0.393, "polar_along_c": -0.196, "antipolar_along_c": -0.26}}, "gap_eV": {"r²SCAN+rVV10": 3.92, "HSE06": 5.06}}}, "changes": {"from": "HfO2 with Al on 12.5% of the cation sites and compensating vacancies on 3.12% of the O sites, stress-free", "the barrier to uniform reversal across the cation planes, in meV per formula unit": {"r²SCAN+rVV10": -6.2, "r²SCAN": -9.6, "PBEsol": -5.4, "LDA": -14.7, "HSE06": -13.1, "methods_agree_on_the_sign": "yes", "note": "In the other case a lower cell wasn't counted."}, "the barrier on the lowest free path found, in meV per formula unit": {"r²SCAN+rVV10": -25.3, "r²SCAN": -37.9, "PBEsol": -22.7, "HSE06": -47.4, "methods_agree_on_the_sign": "yes among these, but there is no value in LDA", "note": "In the other case a lower cell wasn't counted. Its record lists a further doubt on this. The two paths lead to different reversed states, by different routes, which the methods can rank differently."}, "the polarisation that reverses across the cation planes, in μC/cm²": {"r²SCAN+rVV10": -0.4, "r²SCAN": -0.7, "PBEsol": -0.2, "LDA": -1.0, "methods_agree_on_the_sign": "too close to tell", "note": "In the other case a lower cell wasn't counted."}}, "r²SCAN+rVV10_structure_at_the_top_by_the_tetragonal_structure": {"cell_A": [[10.511, 0.0, 0.0], [0.0, 10.023, 0.0], [0.0, 0.0, 10.071]], "fractional_positions": {"Al": "0.9548 0.9775 0.0420; 0.0018 0.2392 0.2697; 0.3135 0.9848 0.2882; 0.2280 0.2822 0.0180", "Hf": "0.9940 0.0149 0.5154; 0.9863 0.2711 0.7576; 0.0016 0.4906 0.0374; 0.0077 0.5065 0.5022; 0.0192 0.7591 0.2647; 0.0117 0.7541 0.7724; 0.2616 0.0112 0.7824; 0.2328 0.2475 0.5268; 0.2700 0.5069 0.2735; 0.2514 0.5076 0.7742; 0.2357 0.7524 0.0238; 0.2416 0.7605 0.5194; 0.4852 0.0054 0.0376; 0.4876 0.0116 0.5392; 0.5184 0.2446 0.2764; 0.5123 0.2665 0.7643; 0.4837 0.5069 0.0218; 0.4855 0.5124 0.5255; 0.5189 0.7370 0.2803; 0.5071 0.7537 0.7761; 0.7630 0.0028 0.2777; 0.7701 0.0032 0.7765; 0.7255 0.2535 0.0147; 0.7396 0.2400 0.5270; 0.7708 0.5002 0.2743; 0.7706 0.5212 0.7743; 0.7317 0.7407 0.0275; 0.7468 0.7394 0.5275", "O": "0.0876 0.1551 0.4049; 0.1322 0.1245 0.6736; 0.0873 0.3182 0.1267; 0.1741 0.3941 0.3980; 0.0877 0.3710 0.6270; 0.1506 0.3558 0.8776; 0.1451 0.6107 0.1496; 0.1121 0.6405 0.3979; 0.1483 0.6246 0.6480; 0.0980 0.6140 0.9020; 0.0725 0.8606 0.0994; 0.1828 0.8825 0.3573; 0.0820 0.8599 0.6067; 0.1745 0.8495 0.8551; 0.3988 0.1156 0.1812; 0.3422 0.1185 0.4191; 0.3883 0.1401 0.6711; 0.2748 0.1286 0.9445; 0.3233 0.3949 0.1101; 0.4236 0.3935 0.3643; 0.3364 0.3955 0.6229; 0.4078 0.3953 0.8682; 0.3958 0.6378 0.1452; 0.3637 0.6392 0.3956; 0.3932 0.6450 0.6458; 0.3510 0.6403 0.8943; 0.3260 0.8940 0.1265; 0.4341 0.8901 0.3759; 0.3342 0.9022 0.6215; 0.4185 0.9074 0.8710; 0.6537 0.1132 0.1466; 0.6028 0.1062 0.4016; 0.6413 0.1140 0.6569; 0.5722 0.1375 0.9085; 0.5704 0.3508 0.1112; 0.6836 0.3409 0.3555; 0.5823 0.3527 0.5975; 0.6659 0.3676 0.8568; 0.6436 0.6038 0.1476; 0.6144 0.6008 0.3973; 0.6425 0.6106 0.6465; 0.6026 0.6208 0.8973; 0.5780 0.8536 0.1265; 0.6807 0.8427 0.3688; 0.5853 0.8556 0.6229; 0.6663 0.8699 0.8813; 0.9311 0.1085 0.1654; 0.8473 0.1266 0.4059; 0.8890 0.1315 0.6482; 0.8501 0.1494 0.9008; 0.8316 0.3896 0.1103; 0.9327 0.3867 0.3506; 0.8425 0.3796 0.6310; 0.9141 0.4147 0.8728; 0.8986 0.6308 0.1495; 0.8626 0.6267 0.4024; 0.9006 0.6276 0.6462; 0.8522 0.6649 0.8897; 0.8251 0.8901 0.1153; 0.9230 0.8942 0.3665; 0.8376 0.8864 0.6265; 0.9366 0.9221 0.8701"}}, "run_times": ["tighter r²SCAN+rVV10 relaxations of the phases in our DFT code, 5 runs (94 atoms): 81 to 206 s each on 8 vCPUs (Intel Xeon).", "one route's r²SCAN+rVV10 relaxations and elastic bands in our DFT code, with starts and steps from PET-MAD, 4 runs (94 atoms): 2,487 to 4,944 s each on 8 vCPUs (Intel Xeon).", "a search for paths with PET-MAD, and its r²SCAN+rVV10 saddles in our DFT code, 2 runs (94 atoms): 1,207 to 1,938 s each on 16 vCPUs (AMD EPYC).", "r²SCAN+rVV10 single points in our DFT code, with a search for lower electronic states and Bader charges (94 atoms): 2,133 s on 8 vCPUs (AMD EPYC).", "the phases, bands and saddle relaxed again in r²SCAN, in our DFT code, with steps from PET-MAD (94 atoms): 7,507 s on 8 vCPUs (Intel Xeon).", "tighter r²SCAN relaxations of the phases in our DFT code (94 atoms): 307 s on 8 vCPUs (AMD EPYC).", "r²SCAN single points in our DFT code, with a search for lower electronic states (94 atoms): 1,854 s on 8 vCPUs (Intel Xeon).", "the phases, bands and saddle relaxed again in PBEsol, in our DFT code, with steps from PET-MAD (94 atoms): 4,333 s on 8 vCPUs (Intel Xeon).", "tighter PBEsol relaxations of the phases in our DFT code (94 atoms): 327 s on 8 vCPUs (Intel Xeon).", "PBEsol single points in our DFT code, with a search for lower electronic states (94 atoms): 349 s on 8 vCPUs (Intel Xeon).", "the phases, bands and saddle relaxed again in LDA, in our DFT code, with steps from PET-MAD (94 atoms): 3,467 s on 8 vCPUs (AMD EPYC).", "tighter LDA relaxations of the phases in our DFT code (94 atoms): 222 s on 8 vCPUs (Intel Xeon).", "LDA single points in our DFT code, with a search for lower electronic states (94 atoms): 296 s on 8 vCPUs (Intel Xeon).", "HSE06 single points in our DFT code, with a search for lower electronic states (94 atoms): 5,865 s on 16 vCPUs (Intel Xeon).", "r²SCAN+rVV10 single points in our DFT code, with a search for lower electronic states and Berry phases (94 atoms): 4,290 s on 8 vCPUs (Intel Xeon).", "r²SCAN single points in our DFT code, with a search for lower electronic states and Berry phases (94 atoms): 2,671 s on 8 vCPUs (AMD EPYC).", "PBEsol single points in our DFT code, with a search for lower electronic states and Berry phases (94 atoms): 1,010 s on 8 vCPUs (Intel Xeon).", "LDA single points in our DFT code, with a search for lower electronic states and Berry phases (94 atoms): 1,352 s on 8 vCPUs (Intel Xeon).", "HSE06 single points in our DFT code, with a search for lower electronic states (94 atoms): 13 s on one H100."]}